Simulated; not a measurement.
{"subject": "A step of wet etching: the Ge–Ge bond of GeH(GeH₃)₂–GeH₃, attacked in water by peracetic acid, as an oxidant, with 3 further water molecules", "context": "The cluster is a free molecule that stands for one site of germanium, with no lattice to hold it. The etchant is met in mixtures of HF, H₂O₂ and acetic acid. Clusters and etchants are crossed systematically, so this needn't be a workable etch, and one step's rate isn't a film's etch rate.", "cluster_smiles": "[GeH3][GeH:1]([GeH3])[GeH3:2]", "etchant_smiles": "[OH:3][O:4]C(C)=O", "numbered_atoms": "1 is the centre, 2 leaves it, and 3 or an atom like it attacks, and parts from 4. Protons on N, O, S and halogens are free to move, so the names are of the starting forms.", "total_charge": 0, "method": {"search": "A learned potential (OrbMol-v2), with a correction for the solvent that we fitted to DFT, searched at random for the complexes, intermediates and saddles, with protons passing directly or by way of the other molecules. It kept only paths on which the named etchant breaks the named bond, though a water may bind the centre too, and which leave the cluster's other bonds whole. So an attack by another of the molecules, on another bond or on a capping group may be faster. Most of that search ran on a quicker network that we taught to copy the potential, which then refined the lowest. A further search sought only a 1,2-shift, in which the oxidant's O binds one end of the bond, and the other end moves on to it as the oxidant splits. All structures are closed shells, so no path by way of radicals, or of the solid's own electrons and holes, was searched.", "structures_and_vibrations": "B3LYP-D4 in PySCF, in a C-PCM continuum of water with SMD's radii (but at least 2 Å for metals), then converged the lowest candidates, followed each saddle downhill to both its ends by relaxations in short steps, and gave the vibrations, by differences of its forces. Its basis is def2-SVP on H to F, and def2-TZVP on heavier atoms without the main groups' f functions, with diffuse functions on N, chalcogens and halogens. Every structure, vibration and energy here is from DFT or beyond. ", "energies": "Final energies are single points by PySCF, in the def2-TZVPD basis with density fitting, in SMD's continuum of water at 25 °C, with SMD18's radii for Br and I and at least 2 Å for each metal. Elements past Kr have def2's scalar-relativistic core potentials, and there is no other relativity, no spin–orbit coupling and no counterpoise correction. The second continuum is C-PCM, with 1.2 times the van der Waals radii (1.32 Å for H, and at least 2.4 Å for metals) and no surface tensions. The values in a vacuum are on the same structures. There most ions with two or more negative charges don't bind their last electrons, which only the basis holds in. CCSD(T) is a composite estimate of its basis limit in a vacuum, with ωB97M-V's solvation energy added: Hartree–Fock in quadruple zeta, MP2's correlation extrapolated from triple and quadruple zeta (both by PySCF), and Psi4's DLPNO-CCSD(T) less its local MP2 in triple zeta, with its normal cut-offs, but for a tight one on pairs and looser ones on triples. The bases are jun-cc-pV(n+d)Z for H, B to F and Al to Cl, cc-pwCVnZ for the d block, and aug-cc-pwCVnZ less its highest diffuse shell for the heavier p block, with core potentials from Cu on. The d block's outer cores and the heavier p block's d shells are correlated, and other cores are frozen. On 14 small reactions of ours, the local approximation was 0.014 eV (0.6% of their mean size) from canonical CCSD(T) on average, and at most 0.04 eV (3%), and bound every complex a little too weakly.", "charges_and_bond_orders": "Charges, Wiberg's bond orders (both in intrinsic atomic orbitals) and frontier levels are ωB97M-V's in SMD. Atoms are numbered by their lines in that point's own structure, and angles are in degrees.", "free_energies": "A free energy adds to each method's energy the zero-point and thermal terms of a rigid rotor and harmonic oscillator, with Grimme's free-rotor entropy for soft modes, at 1 mol/L. Each state is the lowest arrangement that was found for it, with no symmetry number or entropy of conformers, so values are for one bond. Changes of conformer and of hydrogen bonds, the moves of protons away from an intermediate's centre or within the reactants' and products' complexes, and a metal's uptake of water are all taken to be fast.", "barriers_and_rates": "The barrier is the largest rise in free energy along the path, from the separate reactants, their complex, or any intermediate that is reached before that rise's top. B3LYP-D4, with estimated thermal terms, judges which minima off the path are so reached. But where such a minimum seemed deep enough to raise the barrier, and its way in lay within about 30 kJ/mol of that top, ωB97M-V at 25 °C settles it for all methods. Every method's barrier is along the path that is lowest by ωB97M-V, which needn't be its own lowest. Rates are Eyring's, with no tunnelling or recrossing. The continuum is that of pure water at 25 °C at every temperature, which is a rough stand-in for a hot or concentrated bath, and its own entropy is counted in the energy. Bringing molecules together costs a gas's entropy here, so a barrier from the separate reactants probably grows too fast with temperature, by roughly 15 kJ/mol in 100 K, and these rates give no reliable activation energy."}, "known_errors": "These calculations missed their check against measurements, in every method. On 31 measured rates of molecules in water, ωB97M-V's barriers are 13 kJ/mol (17%) off on average, which is over a hundredfold in rate. It orders 49 of 53 clearly different pairs of molecules' rates rightly, but its differences are about as far off as the measured ones are large. Against 19 etch rates of Si, Ge and their compounds, each taken as one site's barrier, it's 27 kJ/mol (30%) off, and orders only 16 of 21 clear pairs rightly, so it doesn't predict selectivities. Its 22 activation energies are 30 kJ/mol (51%) too low on average. No molecule tested an oxidation, fluoride's attack on Si, or any bond of Si or Ge but Si–O, and nothing tested HfO₂, ZrO₂, a low-k film or any III–V compound but AlN. For bonds of Ge, ωB97M-V rightly makes SiGe slower than Si in TMAH, but with a barrier 40 kJ/mol (46%) too high. That of Ge in H₂O₂ is 57 (83%) too high, which wrongly makes it slower than Si there, though it really etches far faster. In our oxidations by peroxides, ωB97M-V is on average 14 kJ/mol (about 12% of the barrier) above CCSD(T) at 100 highest saddles whose O–O is over 1.7 Å, by up to 49, but on average level with it at 292 shorter ones. So a barrier with a long O–O is probably too high, and its choice between two mechanisms with unlike O–O lengths is unreliable. The products' complex is the lowest oxidised form that was found, which may lie further steps beyond the last saddle. In our own tests, three new searches in place of the one, with an earlier and less thorough way of following them up, moved 102 barriers by 4 kJ/mol (6%) on average, 13 of them by over 10, and by at most 26. Converging and vibrating the structures again in a triple-zeta basis on every atom moved 21 smaller cases' barriers by 1.2 kJ/mol (1.4%) on average, and by at most 4. The forces leave out the grid's response. Adding it, on a finer grid, moved 34 structures' free energies by 0.3 kJ/mol on average (0.4% of a typical barrier), and by at most 3.", "separate_reactants": {"about": "The zero of every level is the cluster alone at 1 mol/L, and the etchant together with its waters at 1 mol/L, each in the continuum.", "cluster": {"centre": "Ge2", "centre's_charge": 0.02, "centre's_neighbours": [{"atoms": "Ge2–Ge4", "group": "GeH₃, which leaves", "length_ang": 2.438, "bond_order": 0.99, "charge": 0.28}, {"atoms": "Ge2–Ge1", "group": "GeH₃", "length_ang": 2.437, "bond_order": 0.99, "charge": 0.28, "angle_from_the_leaving_atom": 110}, {"atoms": "Ge2–Ge3", "group": "GeH₃", "length_ang": 2.438, "bond_order": 0.99, "charge": 0.28, "angle_from_the_leaving_atom": 110}, {"atoms": "Ge2–H8", "group": "H", "length_ang": 1.548, "bond_order": 0.96, "charge": -0.07, "angle_from_the_leaving_atom": 109}], "highest_filled_eV": -9.278, "lowest_empty_eV": 1.232}, "etchant_with_its_waters": {"molecules": "C₂H₄O₃ + 3 H₂O", "highest_filled_eV": -11.032}}, "mechanism": "oxidation in one step", "lowest_path_found": [{"point": "the reactants' complex", "molecules": "C₂H₄O₃ + Ge₄H₁₀ + 3 H₂O", "free_energy_at_25_C_kJ_per_mol": {"ωB97M-V": 22.0, "PBE0-D3(BJ)": 22.0, "r²SCAN-D4": 25.3, "LC-ωPBE-D3(BJ)": 19.1, "ωB97M-V in C-PCM": 40.7}, "energy_without_thermal_terms_by_ωB97M-V_kJ_per_mol": -36.7, "centre": "Ge2", "centre's_charge": 0.01, "centre's_neighbours": [{"atoms": "Ge2–Ge4", "group": "GeH₃, which leaves", "length_ang": 2.437, "bond_order": 0.99, "charge": 0.28}, {"atoms": "Ge2–Ge1", "group": "GeH₃", "length_ang": 2.438, "bond_order": 0.99, "charge": 0.28, "angle_from_the_leaving_atom": 109}, {"atoms": "Ge2–Ge3", "group": "GeH₃", "length_ang": 2.435, "bond_order": 0.99, "charge": 0.29, "angle_from_the_leaving_atom": 110}, {"atoms": "Ge2–H16", "group": "H", "length_ang": 1.542, "bond_order": 0.96, "charge": -0.07, "angle_from_the_leaving_atom": 110}]}, {"point": "saddle 1", "what": "Between the two ends of its descents, Ge2–O5 forms, Ge4–O5 forms, Ge2–Ge4 breaks, O5–O6 breaks and H31 moves from O5 to O12.", "unstable_mode_per_cm": "522i", "that_mode_mostly_changes": ["O5–O6", "Ge2–O5", "Ge4–O5"], "free_energy_at_25_C_kJ_per_mol": {"ωB97M-V": 147.5, "PBE0-D3(BJ)": 126.7, "r²SCAN-D4": 89.4, "LC-ωPBE-D3(BJ)": 173.7, "ωB97M-V in C-PCM": 162.6}, "energy_without_thermal_terms_by_ωB97M-V_kJ_per_mol": 95.7, "centre": "Ge2", "centre's_charge": 0.11, "centre's_neighbours": [{"atoms": "Ge2–Ge4", "group": "GeH₃(O), which leaves", "length_ang": 2.582, "bond_order": 0.73, "charge": 0.37}, {"atoms": "Ge2–Ge1", "group": "GeH₃", "length_ang": 2.466, "bond_order": 0.92, "charge": 0.27, "angle_from_the_leaving_atom": 96}, {"atoms": "Ge2–Ge3", "group": "GeH₃", "length_ang": 2.436, "bond_order": 0.98, "charge": 0.29, "angle_from_the_leaving_atom": 110}, {"atoms": "Ge2–O5", "group": "OH(Ge)(O)", "length_ang": 2.421, "bond_order": 0.22, "charge": -0.41, "hydrogen_bonds_accepted": 0, "angle_from_the_leaving_atom": 58}, {"atoms": "Ge2–H16", "group": "H", "length_ang": 1.538, "bond_order": 0.96, "charge": -0.06, "angle_from_the_leaving_atom": 121}], "other_changing_bonds": [{"atoms": "Ge4–O5", "length_ang": 2.425, "bond_order": 0.21}, {"atoms": "O5–O6", "length_ang": 1.76, "bond_order": 0.63}, {"atoms": "O5–H31", "length_ang": 1.026, "bond_order": 0.66}]}, {"point": "the products' complex", "molecules": "Ge₄H₁₀O + C₂H₄O₂ + 3 H₂O", "free_energy_at_25_C_kJ_per_mol": {"ωB97M-V": -324.4, "PBE0-D3(BJ)": -310.2, "r²SCAN-D4": -313.3, "LC-ωPBE-D3(BJ)": -325.2, "ωB97M-V in C-PCM": -306.6}, "energy_without_thermal_terms_by_ωB97M-V_kJ_per_mol": -388.5, "centre": "Ge2", "centre's_charge": 0.54, "centre's_neighbours": [{"atoms": "Ge2–Ge4", "group": "GeH₃(O), which leaves", "length_ang": 3.26, "bond_order": 0, "charge": 0.8}, {"atoms": "Ge2–Ge1", "group": "GeH₃", "length_ang": 2.444, "bond_order": 0.96, "charge": 0.26}, {"atoms": "Ge2–Ge3", "group": "GeH₃", "length_ang": 2.443, "bond_order": 0.96, "charge": 0.27}, {"atoms": "Ge2–O5", "group": "O(Ge)", "length_ang": 1.852, "bond_order": 0.7, "charge": -0.88, "hydrogen_bonds_accepted": 2}, {"atoms": "Ge2–H16", "group": "H", "length_ang": 1.541, "bond_order": 0.94, "charge": -0.08}], "imaginary_modes_counted_as_real_per_cm": ["49i"]}], "barrier": {"at_25_C_kJ_per_mol": {"ωB97M-V": 147.5, "PBE0-D3(BJ)": 126.7, "r²SCAN-D4": 89.4, "LC-ωPBE-D3(BJ)": 173.7, "ωB97M-V in C-PCM": 162.6}, "range_over_the_methods_kJ_per_mol": 84.3, "that_range_as_percent_of_ωB97M-V's_barrier": 57, "by_ωB97M-V_it_runs": "from the separate reactants to saddle 1", "its_parts_by_ωB97M-V_kJ_per_mol": {"energy_in_a_vacuum": 110.3, "the_continuum": -14.6, "zero_point_energy": -1.1, "thermal_enthalpy": 3.8, "minus_T_times_entropy": 49.1}, "the_same_rise_by_the_structures'_B3LYP-D4_kJ_per_mol": 116.9}, "rates": [{"celsius": 25, "barrier_by_ωB97M-V_kJ_per_mol": 147.5, "log10_of_the_rate_per_second_with_1_mol_per_L_of_etchant": {"ωB97M-V": -13.0, "PBE0-D3(BJ)": -9.4, "r²SCAN-D4": -2.9, "LC-ωPBE-D3(BJ)": -17.6, "ωB97M-V in C-PCM": -15.7}, "log10_of_the_dilute_rate_constant_from_the_separate_reactants_by_ωB97M-V_L_per_mol_s": -13.0}, {"celsius": 80, "barrier_by_ωB97M-V_kJ_per_mol": 157.0, "log10_of_the_rate_per_second_with_1_mol_per_L_of_etchant": {"ωB97M-V": -10.3, "PBE0-D3(BJ)": -7.3, "r²SCAN-D4": -1.8, "LC-ωPBE-D3(BJ)": -14.2, "ωB97M-V in C-PCM": -12.6}}], "rival_saddles": [{"between_the_same_states_as": "saddle 1", "point": "saddle 2", "what": "Between the two ends of its descents, Ge2–O5 forms, Ge4–O5 forms, Ge2–Ge4 breaks and O5–O6 breaks.", "unstable_mode_per_cm": "510i", "that_mode_mostly_changes": ["O5–O6", "Ge2–O5", "Ge4–O5"], "free_energy_at_25_C_kJ_per_mol": {"ωB97M-V": 148.7, "PBE0-D3(BJ)": 127.8, "r²SCAN-D4": 90.3, "LC-ωPBE-D3(BJ)": 175.9, "ωB97M-V in C-PCM": 159.6}, "energy_without_thermal_terms_by_ωB97M-V_kJ_per_mol": 98.1, "centre": "Ge2", "centre's_charge": 0.12, "centre's_neighbours": [{"atoms": "Ge2–Ge4", "group": "GeH₃(O), which leaves", "length_ang": 2.591, "bond_order": 0.72, "charge": 0.37}, {"atoms": "Ge2–Ge1", "group": "GeH₃", "length_ang": 2.435, "bond_order": 0.98, "charge": 0.29, "angle_from_the_leaving_atom": 112}, {"atoms": "Ge2–Ge3", "group": "GeH₃", "length_ang": 2.467, "bond_order": 0.92, "charge": 0.27, "angle_from_the_leaving_atom": 96}, {"atoms": "Ge2–O5", "group": "OH(Ge)(O)", "length_ang": 2.432, "bond_order": 0.21, "charge": -0.41, "hydrogen_bonds_accepted": 0, "angle_from_the_leaving_atom": 57}, {"atoms": "Ge2–H16", "group": "H", "length_ang": 1.54, "bond_order": 0.96, "charge": -0.06, "angle_from_the_leaving_atom": 118}], "other_changing_bonds": [{"atoms": "Ge4–O5", "length_ang": 2.418, "bond_order": 0.21}, {"atoms": "O5–O6", "length_ang": 1.757, "bond_order": 0.63}]}], "net_reaction": {"about": "That bond's reaction with the neutral reagent, between separate molecules in the continuum with no explicit water, each at 1 mol/L but for water, which is pure. The path's own products may differ from these, as by taking up water. Against eight measured equilibria, ωB97M-V's net reactions are 28 kJ/mol (109%) too favourable for the four in which HF replaces a borate's OH, and 6 (47%) off on average for the rest.", "smiles": "CC(=O)OO + [GeH3][GeH]([GeH3])[GeH3] >> CC(=O)O + [GeH3][O][GeH]([GeH3])[GeH3]", "free_energy_at_25_C_kJ_per_mol": {"ωB97M-V": -338.7, "PBE0-D3(BJ)": -320.1, "r²SCAN-D4": -322.8, "LC-ωPBE-D3(BJ)": -337.6, "CCSD(T)": -341.5, "ωB97M-V in C-PCM": -329.8}, "energy_without_thermal_terms_by_ωB97M-V_kJ_per_mol": -343.2}, "starts_in_the_search": 11861, "doubts": ["Some of these results are doubtful; see the notes after them."], "series": ["Ge–GeH₃, with H or GeH₃ on the centre, in which what changes is the number of GeH₃ groups on the centre", "GeH–GeH₃, with SiH₃ or GeH₃ on the centre, in which what changes is the number of GeH₃ groups on the centre", "MH with three M′H₃ groups, one of which leaves, in which what changes is the elements M and M′", "GeH(GeH₃)₂–GeH₃ with each etchant"], "structures_ang": {"the separate cluster": ["Ge -1.952 -0.707 1.010", "Ge -0.328 0.468 -0.377", "Ge 1.312 1.591 1.034", "Ge 0.790 -1.099 -1.873", "H -2.678 0.264 1.966", "H -1.239 -1.776 1.866", "H -3.017 -1.417 0.147", "H -1.069 1.530 -1.226", "H 0.633 2.601 1.985", "H 2.067 0.556 1.895", "H 2.350 2.356 0.183", "H 1.827 -0.380 -2.762", "H 1.528 -2.177 -1.052", "H -0.224 -1.810 -2.795"], "the reactants' complex": ["Ge -1.231 2.570 -1.688", "Ge 0.506 1.328 -0.514", "Ge 2.661 1.603 -1.615", "Ge 0.619 2.117 1.789", "O -1.209 -2.100 1.936", "O 0.101 -1.564 2.137", "C 1.018 -2.073 1.287", "C 2.375 -1.508 1.572", "O 0.755 -2.875 0.413", "O -2.859 -0.856 -1.557", "O -1.538 -3.215 -1.168", "O -2.648 -0.119 1.040", "H -2.496 2.713 -0.814", "H -0.741 3.987 -2.054", "H -1.639 1.851 -2.994", "H 0.127 -0.166 -0.544", "H 3.766 0.813 -0.880", "H 3.069 3.091 -1.633", "H 2.610 1.105 -3.076", "H -0.682 1.787 2.553", "H 0.791 3.651 1.795", "H 1.802 1.503 2.564", "H -1.724 -1.291 1.597", "H 2.411 -0.985 2.534", "H 2.619 -0.799 0.765", "H 3.109 -2.326 1.546", "H -2.371 -0.307 -2.189", "H -2.343 -1.699 -1.491", "H -0.788 -3.089 -0.547", "H -1.142 -3.607 -1.961", "H -2.720 -0.281 0.063", "H -2.208 0.740 1.132"], "saddle 1": ["Ge 3.231 2.033 -0.783", "Ge 1.072 1.132 -0.001", "Ge 0.054 2.575 1.676", "Ge -0.148 1.408 -2.260", "O -1.089 0.129 -0.428", "O -2.591 -0.579 0.157", "C -2.530 -0.879 1.425", "C -3.877 -1.275 1.993", "O -1.512 -0.846 2.118", "O 2.138 -1.585 -2.568", "O 0.386 -2.829 1.510", "O -0.161 -2.211 -1.139", "H 3.054 3.478 -1.293", "H 3.779 1.169 -1.941", "H 4.263 2.027 0.368", "H 1.403 -0.265 0.553", "H 0.538 4.028 1.493", "H 0.437 2.110 3.097", "H -1.481 2.548 1.543", "H -1.328 2.376 -2.084", "H 0.994 2.157 -3.004", "H -0.518 0.185 -3.111", "H 1.281 -2.526 1.725", "H -4.634 -1.429 1.215", "H -4.205 -0.463 2.663", "H -3.751 -2.188 2.593", "H 2.438 -0.688 -2.350", "H 2.896 -2.152 -2.355", "H 0.118 -2.539 -0.251", "H -0.200 -2.098 1.799", "H -0.733 -0.783 -0.735", "H 0.675 -2.022 -1.625"], "the products' complex": ["Ge 1.160 0.666 2.480", "Ge 0.954 -0.812 0.546", "Ge 2.472 -2.727 0.540", "Ge 2.994 0.899 -1.334", "O 1.345 0.217 -0.943", "O -3.124 -0.037 -0.104", "C -2.810 0.496 0.960", "C -3.370 0.073 2.287", "O -1.935 1.477 1.047", "O -2.274 0.512 -2.722", "O -0.650 2.089 -1.112", "O 0.084 -0.911 -3.100", "H 0.082 0.333 3.529", "H 2.547 0.499 3.134", "H 1.000 2.132 2.033", "H -0.501 -1.234 0.261", "H 2.397 -3.478 -0.805", "H 2.082 -3.694 1.676", "H 3.921 -2.256 0.767", "H 2.714 1.993 -2.371", "H 3.579 1.450 -0.024", "H 3.838 -0.254 -1.899", "H -1.508 -0.086 -2.890", "H -4.192 -0.640 2.153", "H -2.564 -0.398 2.873", "H -3.713 0.953 2.851", "H -2.602 0.258 -1.832", "H -1.209 1.703 -1.826", "H 0.123 1.472 -1.064", "H -1.478 1.701 0.157", "H 0.060 -1.865 -2.932", "H 0.582 -0.530 -2.334"], "saddle 2": ["Ge 1.759 0.262 2.125", "Ge 1.890 -0.358 -0.226", "Ge 4.232 -0.755 -0.893", "Ge 1.512 1.680 -1.781", "O -0.287 0.688 -0.505", "O -1.929 0.806 0.110", "C -2.023 1.828 0.933", "C -3.374 1.871 1.618", "O -1.131 2.636 1.156", "O -1.142 -0.980 -2.370", "O -1.750 -1.760 1.381", "O -1.468 -3.246 -0.903", "H 0.351 -0.002 2.692", "H 2.784 -0.543 2.952", "H 2.081 1.762 2.281", "H 1.128 -1.661 -0.532", "H 5.082 0.496 -0.592", "H 4.324 -1.060 -2.403", "H 4.809 -1.953 -0.105", "H 1.322 2.955 -0.949", "H 2.944 1.704 -2.384", "H 0.529 1.601 -2.958", "H -0.616 0.053 -1.229", "H -4.159 1.398 1.014", "H -3.279 1.316 2.566", "H -3.632 2.914 1.843", "H -2.004 -0.699 -2.713", "H -1.313 -1.841 -1.907", "H -1.848 -0.873 0.981", "H -0.915 -1.707 1.873", "H -2.291 -3.739 -1.045", "H -1.586 -2.790 -0.032"]}, "notes_on_the_results": {"doubts": ["The structures' own method gives a barrier 31 kJ/mol lower, so ωB97M-V's own saddle may lie elsewhere."]}, "run_times": ["search by a learned potential (OrbMol-v2) plus a model of solvation, 3 runs (32 atoms): 414 to 814 s each on 32 vCPUs (AMD EPYC, Intel Xeon).", "convergence of saddles, with the descents to their ends, by B3LYP-D4 in C-PCM water, in PySCF, 3 runs (32 atoms): 1,754 to 2,137 s each on 16 vCPUs (AMD EPYC, Intel Xeon).", "relaxation of the lowest candidates by B3LYP-D4 in C-PCM water, in PySCF, 2 runs (32 atoms): 824 to 967 s each on 16 vCPUs (AMD EPYC).", "vibrations by B3LYP-D4 in C-PCM water, in PySCF, 4 runs (32 atoms): 1,362 to 1,700 s each on 32 vCPUs (AMD EPYC).", "def2-TZVPD single points in PySCF, in four functionals in SMD water, and in ωB97M-V also in C-PCM and a vacuum, 5 runs (32 atoms): 1,130 to 1,396 s each on 8 vCPUs (AMD EPYC, Intel Xeon).", "search by a learned potential (OrbMol-v2) plus a model of solvation, 4 runs (14 to 18 atoms): 23 to 634 s each on 16 vCPUs (AMD EPYC).", "relaxation of the lowest candidates by B3LYP-D4 in C-PCM water, in PySCF, 2 runs (14 to 15 atoms): 34 to 192 s each on 8 vCPUs (AMD EPYC, Intel Xeon).", "vibrations by B3LYP-D4 in C-PCM water, in PySCF, 3 runs (14 to 18 atoms): 192 to 235 s each on 16 vCPUs (AMD EPYC, Intel Xeon).", "relaxation of the lowest candidates by B3LYP-D4 in C-PCM water, in PySCF, 3 runs (8 to 18 atoms): 30 to 246 s each on 4 vCPUs (AMD EPYC).", "search by a learned potential (OrbMol-v2) plus a model of solvation, 2 runs (8 to 9 atoms): 22 to 279 s each on 4 vCPUs (AMD EPYC).", "vibrations by B3LYP-D4 in C-PCM water, in PySCF, 2 runs (8 to 9 atoms): 50 to 58 s each on 4 vCPUs (AMD EPYC).", "def2-TZVPD single points in PySCF, in four functionals in SMD water, and in ωB97M-V also in C-PCM and a vacuum, 5 runs (8 to 18 atoms): 44 to 325 s each on 4 vCPUs (AMD EPYC)."]}